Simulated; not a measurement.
{"formula": "Pt2ZnGa", "space_group": "P4/mmm", "property": "Bader charges", "method": {"name": "r²SCAN, with Bader's analysis of the density", "program": "our DFT code", "known_error": "In our tests on over 100 crystals, our DFT code's and VASP's mean charges of an element differed by 0.01 e in the median, and by about 0.3 e at most, in perchlorates, where our DFT code's match a calculation with all the electrons."}, "notes": ["A Bader charge is not an oxidation state: in a salt it's usually smaller, and in an alloy it also counts how the atoms share the space.", "Our own script averages the atoms' charges, and gives any maximum of the density on a bond between two like atoms of a non-metal or metalloid to those atoms.", "Electrons between the atoms, as in an electride, count as an atom's unless the density has a maximum there.", "The values leave out spin–orbit coupling."], "values": {"mean_charges_e": {"Pt": -0.75, "Zn": 0.69, "Ga": 0.8}, "mean_basin_volumes_Å3": {"Pt": 18.3, "Zn": 10.1, "Ga": 10.9}}, "structure": {"cell": {"a": 4, "c": 3.604}, "sites": [["Pt", "2e", 0, 0.5, 0.5], ["Zn", "1a", 0, 0, 0], ["Ga", "1c", 0.5, 0.5, 0]], "relaxed_in": "r²SCAN", "starting_structure": "a calculated one, made by putting other elements into a structure from the Materials Project or the Crystallography Open Database and relaxing it with the learned potential PET-OMat"}, "ground_state": {"method": "r²SCAN", "program": "our DFT code", "energy_above_hull_meV_per_atom": 58, "magnetic_order": "none"}, "run_times": {"this_property": ["Our DFT code, r²SCAN single point with Bader charges (4 atoms, 3,600 k-points): 12 s on 4 vCPUs (AMD EPYC)."]}}